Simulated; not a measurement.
{"formula": "Gd2Hf2O7", "space_group": "C2/m", "property": "magnetic ordering temperature, exchange couplings and magnons", "method": {"name": "r²SCAN fit to collinear orders' energies, with a classical Monte Carlo", "program": "The DFT code and UppASD 6.0.2", "known_error": "Our tests had too few crystals with such spins to give its error."}, "notes": ["The couplings are from the energies of collinear orders, with the relaxed crystal held. 16 runs were made, in cells of up to 22 atoms. The k-meshes have 24 to 48 points.", "The magnons are from linear spin-wave theory without anisotropy.", "The Curie–Weiss temperature is much rougher than an ordering temperature, and can have the wrong sign where couplings compete.", "A coupling's neighbours are the number of such pairs that an atom of its first site has, on average.", "With the same couplings, quantum spins S would have mean-field and Curie–Weiss temperatures (S + 1)/S times as large as these classical ones.", "The model leaves out the spins' dipolar energy, which matters where they order at a few kelvin.", "The values leave out spin–orbit coupling.", "The remaining notes are on the crystal's structure and ground state.", "The gap in r²SCAN is typically 20 to 30% too narrow, by our tests.", "r²SCAN can choose the wrong magnetic order, or give one to a crystal that really has none."], "caution": "Some of these results are doubtful; see the notes after them.", "values": {"neel_temperature_K": 4.3, "mean_field_temperature_K": 9.9, "curie_weiss_temperature_K": -9.8, "model_keeps_the_order": true, "magnon_bandwidth_meV": 0.73, "fastest_magnon_speed_km_per_s": 0.34, "slowest_magnon_speed_km_per_s": 0.06, "mean_spins_with_what_they_induce_μB": {"Gd": 7.0}, "chief_couplings": [{"pair": "Gd–Gd", "distance_Å": 3.65, "neighbours": 2, "spins": "opposed", "J_meV": -0.99}, {"pair": "Gd–Gd", "distance_Å": 3.68, "neighbours": 1, "spins": "opposed", "J_meV": -0.56}, {"pair": "Gd–Gd", "distance_Å": 5.56, "neighbours": 2, "spins": "parallel", "J_meV": 0.01}, {"pair": "Gd–Gd", "distance_Å": 5.93, "neighbours": 1, "spins": "opposed", "J_meV": 0.0}, {"pair": "Gd–Gd", "distance_Å": 6.12, "neighbours": 2, "spins": "opposed", "J_meV": 0.0}, {"pair": "Gd–Gd", "distance_Å": 6.67, "neighbours": 2, "spins": "opposed", "J_meV": -0.01}]}, "structure": {"cell": {"a": 6.945, "b": 9.613, "c": 5.563, "beta": 100.14}, "sites": [["Gd", "4g", 0, 0.3085, 0], ["Hf", "4i", 0.2558, 0, 0.3999], ["O", "2c", 0, 0, 0.5], ["O", "4i", 0.4417, 0, 0.7254], ["O", "8j", 0.2316, 0.1703, 0.202]], "relaxed_in": "r²SCAN", "starting_structure": "a calculated one from the Alexandria database"}, "ground_state": {"method": "r²SCAN", "program": "dft", "energy_above_hull_meV_per_atom": 117, "magnetic_order": "antiferromagnetic"}, "notes_on_the_results": {"notes": ["They are fitted to E = −Σ J e·e over pairs of unit vectors, so a positive J favours parallel spins. There are 7 couplings, out to 6.7 Å, which take in those of longer bonds. Of the couplings, 1 is too small to tell from none, and taken as none. The fit misses the energies by 0.00 meV per spin, where those energies span 2.6 meV per spin.", "All of one atom's couplings add up to: Gd +2.56 meV. In such a sum each counts as positive where it favours this order. In the model, parallel spins lie 2.5 meV per spin above this order, with the structure held.", "In the model this order is stable against every small turn, so no spiral, canting or other order lies lower.", "In one direction its order has next to no stiffness, since its layers or chains are hardly coupled or since couplings cancel, and a lone layer or chain of such spins never quite orders. So the Monte Carlo's figure is only an estimate: the temperature at which the order spreads across the finite sample that was simulated, or across one of its layers. Whether and where the real crystal orders would depend on its anisotropy and on quantum fluctuations, which are left out.", "The remaining notes are on the crystal's structure and ground state.", "The crystal lies 117 meV per atom above another structure of this formula, one from the Materials Project in space group Fd-3m."]}, "run_times": {"this_property": ["r²SCAN single point, 8 runs (spin-polarised): from 14 s (11 atoms, 48 k-points) to 41 s (22 atoms, 30 k-points) on 4 vCPUs (AMD EPYC), summing to 3.9 min.", "r²SCAN single point, 8 runs (22 atoms, spin-polarised): from 8 s (32 k-points) to 16 s (30 k-points) on 16 vCPUs (AMD EPYC), summing to 1.8 min.", "UppASD, classical Heisenberg Monte Carlo temperature scan with the model's ground state and spin waves (2 spins and 10 couplings per cell, supercells of some thousands of spins): 13 s on 16 vCPUs (Intel Xeon).", "Together these used 48 vCPU-minutes."]}}